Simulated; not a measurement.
{"formula": "Ti3VN", "space_group": "Pm-3m", "property": "orbital make-up of the electronic states", "method": {"name": "r²SCAN, with Löwdin's projections of the states", "program": "our DFT code", "known_error": "In our tests on 61 crystals, our DFT code and VASP agreed within 0.05 eV on a centre and 1 point on a share nine times in ten, but another choice of orbitals often changes a share by 10 to 60% of itself, and typically moves a centre by 0.1 eV, or by 0.3 for an early metal's d and 0.7 for a metal's p."}, "notes": ["Our DFT code projects the states on free atoms' orbitals, made orthogonal by Löwdin's method, and our own script averages over energy, so counts and shares are approximate.", "A shell's centre is the mean energy of the middle 80% of its filled states, over all its element's atoms, and its marks are the means around their 10% and 90% points. Its count includes its share of the bonds, so a formally empty shell has one too.", "What a shell has below the lowest energy that is counted, as in the 2s bands of N, O and F, is left out, so its count can be short.", "Energies are from the Fermi level, and states are counted down to −12 eV. A shell may have gaps between its marks, so its centre is a mean and needn't be a level. Weight in a distant band can pull a mark far out, and the centre too.", "Densities of states are of both spins, and are converged to about 5%, except beside narrow peaks and in dips. Those at the Fermi level are averaged over about 0.1 eV, so beside a steep edge they take in its tail.", "The rest of the states lies in shells that aren't named, such as most elements' outer s, or in no orbital, as between the atoms. Most metals' empty p shells aren't projected on, so their neighbours' counts and shares take in part of that weight.", "The remaining notes are on the crystal's structure and ground state.", "r²SCAN can give a metal moments that are too large, or that the real one lacks, and can choose the wrong order."], "values": {"filled_shells": {"Ti 3d": {"electrons_per_atom": 2.8, "centre_eV": -1.81, "lower_mark_eV": -5.2, "upper_mark_eV": -0.5}, "V 3d": {"electrons_per_atom": 3.8, "centre_eV": -1.37, "lower_mark_eV": -2.3, "upper_mark_eV": -0.5}, "N 2p": {"electrons_per_atom": 4.2, "centre_eV": -5.31, "lower_mark_eV": -6.4, "upper_mark_eV": -3.8}}, "states_at_the_fermi_level_per_eV_per_atom": 0.68, "mean_states_per_eV_per_atom_in_ranges_from_the_fermi_level": {"−1.5 to 0 eV": 0.99, "−0.3 to 0 eV": 0.54, "0 to 0.3 eV": 0.7, "0 to 1.5 eV": 1.07}, "shares_at_the_fermi_level_percent": {"Ti 3d": 58, "V 3d": 31, "N 2p": 1, "the rest": 11}, "states_at_the_fermi_level_per_eV_per_atom_of_its_element": {"Ti 3d": 0.66, "V 3d": 1.04, "N 2p": 0.029}}, "structure": {"cell": {"a": 4.113}, "sites": [["Ti", "3c", 0, 0.5, 0.5], ["V", "1a", 0, 0, 0], ["N", "1b", 0.5, 0.5, 0.5]], "relaxed_in": "r²SCAN", "starting_structure": "a calculated one from the Alexandria database"}, "ground_state": {"method": "r²SCAN", "program": "our DFT code", "energy_above_hull_meV_per_atom": 82, "magnetic_order": "antiferromagnetic"}, "notes_on_the_results": {"notes": ["Within 1.5 eV of the Fermi level the density of states, per eV and atom and averaged over about 0.1 eV, is highest (1.99) at +0.80 eV. It stays above half of that from +0.48 to +0.97 eV. Within 1.5 eV of the Fermi level it is lowest (0.40) at −0.35 eV."]}, "run_times": {"this_property": ["Our DFT code, r²SCAN single point with density of states (10 atoms, 8×8×8 k-mesh, 14×14×14 k-mesh for the density of states, spin-polarised): 39 s on 16 vCPUs (Intel Xeon)."]}}